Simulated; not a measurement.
{"formula": "Na2Mg2NiH6", "space_group": "Pnma", "property": "effective masses", "method": {"name": "r²SCAN without spin–orbit coupling or phonons, as the bare bands' conductivity masses, averaged over each edge's carriers at 300 K", "program": "The DFT code and BoltzTraP2 26.3.1", "known_error": "We have no test on the edges of a gap that may lie between d levels, whose masses depend strongly on the functional."}, "notes": ["A carrier's mass is the harmonic mean over directions.", "The distance to the next band is the least at one k-point, among the states within 0.1 eV of the edge.", "Values are capped at 50 mₑ. A heavier mass is only rough, and the interpolation's noise can make it far too light.", "Coordinates of k are in the reciprocal axes of the conventional cell.", "The remaining notes are on the crystal's structure and ground state.", "The gap in r²SCAN is typically 20 to 30% too narrow, by our tests."], "values": {"electron_mass_mₑ": 0.61, "electron_masses_by_direction_mₑ": {"along a": 0.41, "along b": 0.62, "along c": 1.2}, "electron_density_of_states_mass_mₑ": 0.93, "effective_density_of_conduction_states_at_300_K_per_cm3": 2.3e+19, "conduction_bottom_at": "near k = (0, 0, 0.1)", "distance_to_the_next_conduction_band_eV": 0.08, "hole_mass_mₑ": 1.3, "hole_masses_by_direction_mₑ": {"along b": 0.44, "along c": 23, "along a": "over 50"}, "hole_density_of_states_mass_mₑ": 4.8, "effective_density_of_valence_states_at_300_K_per_cm3": 2.6e+20, "valence_top_at": "near k = (0, 0, 0.1)", "distance_to_the_next_valence_band_eV": 0.0}, "structure": {"cell": {"a": 11.311, "b": 8.36, "c": 5.345}, "sites": [["Na", "4c", 0.1063, 0.25, 0.0447], ["Na", "4c", 0.3287, 0.25, 0.5648], ["Mg", "8d", 0.1272, 0.5077, 0.5635], ["Ni", "4c", 0.4998, 0.25, 0.9443], ["H", "4c", 0.132, 0.25, 0.4731], ["H", "4c", 0.4088, 0.25, 0.1653], ["H", "8d", 0.0217, 0.6035, 0.2664], ["H", "8d", 0.2234, 0.4843, 0.8711]], "relaxed_in": "r²SCAN", "starting_structure": "a measured one from the Crystallography Open Database"}, "ground_state": {"method": "r²SCAN", "program": "dft", "energy_above_hull_meV_per_atom": 0, "magnetic_order": "none"}, "notes_on_the_results": {"notes": ["Holes, whose edge lies at a point near k = (0, 0, 0.1): 0.44 mₑ along b, 22.8 along c and 80 along a, with a harmonic mean of 1.27. Their density-of-states mass, with all bands and valleys, is 4.81 mₑ. At the edge's own wavevector, the next band lies 0.04 eV lower. Among the states within 0.1 eV of the edge, that vertical distance falls to zero."]}, "run_times": {"this_property": ["r²SCAN single point with band energies, 6 runs (44 atoms, 24 k-points): from 15 s (bands at 28 k-points) to 61 s (bands at 320 k-points) on 16 vCPUs (AMD EPYC), summing to 3.5 min.", "r²SCAN single point with band energies (44 atoms, 24 k-points, bands at 1 k-point): 19 s on 4 vCPUs (AMD EPYC).", "BoltzTraP2, band interpolation and Boltzmann transport (44 atoms, 8 bands, 672 irreducible k-points): 15 s on 4 vCPUs (AMD EPYC).", "Together these used 58 vCPU-minutes."]}}